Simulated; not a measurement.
{"formula": "Ba2CdF6", "space_group": "Immm", "property": "band gap", "method": {"name": "HSE06, without phonons or spin–orbit coupling, but for the values that name the coupling", "program": "our DFT code"}, "notes": ["Coordinates of k are in the reciprocal axes of the conventional cell."], "values": {"band_gap_eV": 6.83, "gap_type": "indirect", "valence_top_at": "zone-boundary point k = (0.5, 0.5, 0)", "conduction_bottom_at": "Γ", "least_direct_gap_eV": 6.87, "least_direct_gap_at": "Γ", "band_gap_with_spin_orbit_eV": 6.83}, "structure": {"cell": {"a": 4.219, "b": 5.965, "c": 12.404}, "sites": [["Ba", "4i", 0, 0, 0.3374], ["Cd", "2a", 0, 0, 0], ["F", "4h", 0, 0.2797, 0.5], ["F", "8l", 0, 0.2332, 0.1519]], "relaxed_in": "r²SCAN", "starting_structure": "a calculated one from the Alexandria database"}, "ground_state": {"method": "r²SCAN", "program": "our DFT code", "energy_above_hull_meV_per_atom": 54, "band_gap_eV": 5.44, "magnetic_order": "none"}, "repeats": [{"of": "relaxation and ground state", "report": ["VASP relaxed Ba₂CdF₆ again in r²SCAN, from our DFT code's structure but with its own starting spins, with VASP's own PAW files and energies of the elements. Our DFT code's values are in brackets.", "It has space group Immm, with a = 4.219 Å (4.219 Å), b = 5.967 Å (5.965 Å), c = 12.402 Å (12.404 Å), and no atom shifted by more than 0.001 Å within the cell.", "Formation energy: −3.575 eV per atom (−3.567).", "Volume: 17.35 Å³ per atom (17.34).", "Gap in HSE06: 6.81 eV (6.83).", "Gap in r²SCAN: 5.42 eV (5.44).", "For the gap, VASP ran HSE06 on a coarse k-mesh. Its gap is corrected by the change in our DFT code's from that mesh to the ground state's, which is under 0.01 eV."], "run_times": {"this_calculation": ["The learned potential PET-OMat, finite-difference Hessian to precondition DFT's relaxation (9 atoms): 13 s on 4 vCPUs (AMD EPYC).", "Our DFT code, HSE06 single point with band energies (9 atoms, 16 k-points, bands at 2 k-points): 11 s on 16 vCPUs (Intel Xeon)."]}}, {"of": "a study of the band edges with spin–orbit coupling", "report": ["VASP calculated the crystal again in r²SCAN with spin–orbit coupling, self-consistently and with no atom moved. VASP's levels were taken at the k-points of our DFT code's edges. The bands without the coupling are our DFT code's.", "Band gap with the coupling: 5.42 eV, indirect, from a point near k = (0.25, 0, 1) to Γ. At the conduction edge's k-point the direct gap is only 35 meV wider. Here k is in the reciprocal axes of the conventional cell.", "Without the coupling, neither edge is a threefold level that lies clear of the other bands, so no split-off energy is given.", "The crystal has an inversion, which with time reversal keeps every level twofold, so no band's spins are split."]}], "notes_on_the_results": {"notes": ["Spin–orbit coupling doesn't change the gap in r²SCAN on this structure, and so is taken not to change HSE06's."], "on_the_method": {"known_error": "In our tests on 19 halides to which it gave over 6 eV, HSE06 was 2 eV narrower than the measured gap on average."}}, "run_times": {"this_property": ["Our DFT code, HSE06 single point with band energies (9 atoms, 48 k-points, bands at 4 k-points): 11 s on 16 vCPUs (Intel Xeon).", "Our DFT code, r²SCAN+SOC single point with band energies (9 atoms, 64 k-points, with a search for the band edges over many further k-points): 19 s on 16 vCPUs (Intel Xeon).", "Together these used 8.0 vCPU-minutes.", "Of these, the runs added for a study of the band edges with spin–orbit coupling (methods run: r²SCAN+SOC) used 5.1 vCPU-minutes.", "A calculation may also rest on runs that weren't added for it."]}}